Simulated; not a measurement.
{"formula": "SrAl2O4", "space_group": "P2_1", "property": "relaxed structure and ground state", "method": {"name": "RPBE", "program": "dft", "in_general": "The crystal is relaxed with density functional theory in a plane-wave PAW code, using RPBE, a GGA functional, with spin. DFT starts from a learned potential's guess (PET-MAD or PET-OMat) where that lies near the starting structure, and from the starting structure too where the guess goes far. A few collinear magnetic orders are tried wherever a moment survives, and the relaxation keeps the starting symmetry unless such an order lowers it. All this is at 0 K, for perfectly ordered crystals, without zero-point energy, spin–orbit coupling, a Hubbard U or long-range dispersion forces."}, "values": {"volume_Å3_per_atom": 14.64, "density_g_per_cm3": 3.33, "formation_energy_eV_per_atom": -2.885, "band_gap_eV": 4.19, "least_direct_gap_eV": 4.29, "magnetic_order": "none"}, "structure": {"cell": {"a": 5.258, "b": 9.027, "c": 8.654, "beta": 93.52}, "sites": [["Sr", "2a", 0.2032, 0, 0.0233], ["Sr", "2a", 0.2571, 0.9938, 0.4818], ["Al", "2a", 0.2089, 0.3213, 0.3175], ["Al", "2a", 0.2181, 0.3199, 0.7059], ["Al", "2a", 0.2768, 0.6512, 0.2006], ["Al", "2a", 0.2808, 0.6574, 0.8119], ["O", "2a", 0.0584, 0.1892, 0.8188], ["O", "2a", 0.0817, 0.818, 0.802], ["O", "2a", 0.0984, 0.5023, 0.7379], ["O", "2a", 0.1214, 0.2779, 0.5091], ["O", "2a", 0.3575, 0.4981, 0.323], ["O", "2a", 0.356, 0.6064, 0.0087], ["O", "2a", 0.4209, 0.1755, 0.2715], ["O", "2a", 0.4421, 0.8165, 0.2642]], "relaxed_in": "RPBE", "starting_structure": "a measured one from the Crystallography Open Database", "before_relaxation": {"space_group": "P2_1", "cell": {"a": 5.163, "b": 8.816, "c": 8.447, "beta": 93.42}, "sites": [["Sr", "2a", 0.202, 0, 0.0292], ["Sr", "2a", 0.2507, 0.9929, 0.4905], ["Al", "2a", 0.2025, 0.3222, 0.3191], ["Al", "2a", 0.2236, 0.3244, 0.7087], ["Al", "2a", 0.2713, 0.6535, 0.2003], ["Al", "2a", 0.2842, 0.6615, 0.8105], ["O", "2a", 0.064, 0.1959, 0.826], ["O", "2a", 0.094, 0.8239, 0.794], ["O", "2a", 0.102, 0.5089, 0.735], ["O", "2a", 0.124, 0.2739, 0.513], ["O", "2a", 0.345, 0.4999, 0.327], ["O", "2a", 0.349, 0.6049, 0.01], ["O", "2a", 0.411, 0.1769, 0.264], ["O", "2a", 0.436, 0.8189, 0.265]]}}, "measured": ["Measured at an unlisted temperature: a = 5.163 Å, b = 8.816 Å, c = 8.447 Å and β = 93.42° (Zeitschrift für anorganische und allgemeine Chemie, 1981; COD 2002284). The relaxed volume is 6.8% larger. In the measured cell, the relaxed fractional coordinates put every atom within 0.11 Å of its measured place."], "notes_on_the_results": {"notes": ["Relaxed SrAl₂O₄: space group P2_1, 28 atoms in the primitive cell, 14.64 Å³ per atom, 3.33 g/cm³", "Neighbours: Sr1 has 7 O at 2.54 to 3.09 Å [1 more O at 3.44 Å]. Sr2 has 7 O (6 at 2.56 to 2.79 and 1 at 3.37 Å) and 2 Al at 3.28 and 3.29 Å [1 more O at 3.62 Å]. Al1, Al2, Al3 and Al4 have 4 O at 1.77 to 1.80 Å [AlO₄ tetrahedron, angles 103 to 116°]. O1 and O5 have 2 Al at 1.78 to 1.79 Å (125 to 126° apart) and 1 Sr at 2.54 to 2.56 Å. O2 and O6 have 2 Al at 1.78 to 1.79 Å (121 to 141° apart) and 2 Sr (1 at 2.54 to 2.57 and 1 at 3.09 to 3.37 Å). O3, O4, O7 and O8 have 2 Al at 1.77 to 1.80 Å (121 to 140° apart) and 2 Sr at 2.58 to 2.89 Å. The shortest Al–Al distance is 3.12 Å and Sr–Sr 3.96 Å.", "Formation energy: −2.885 eV per atom, from fcc Sr (space group Fm-3m, ferromagnetic in RPBE, unlike the real metal), fcc Al (space group Fm-3m) and O₂ molecules.", "Magnetism: no moments survive from a start with parallel spins.", "Band gap (RPBE): 4.19 eV, indirect, from the zone-boundary point k = (0.5, 0, 0) to Γ. The least direct gap is 4.29 eV, at Γ. Here k is in the reciprocal axes of the conventional cell."]}, "run_times": {"this_calculation": ["The learned potential PET-MAD, first guess at the structure, which DFT may not use (28 atoms): 14 s on 4 vCPUs (Intel Xeon).", "RPBE single point (28 atoms, 24 k-points, spin-polarised): 16 s on 4 vCPUs (AMD EPYC).", "RPBE single point (28 atoms, 84 k-points): 13 s on 16 vCPUs (AMD EPYC).", "RPBE relaxation (28 atoms, 24 k-points, 6 steps): 14 s on 16 vCPUs (Intel Xeon).", "RPBE single point with band energies (28 atoms, 24 k-points, bands at 67 k-points): 57 s on 16 vCPUs (Intel Xeon).", "RPBE single point with band energies, 2 runs (28 atoms, 24 k-points): 18 s (bands at 10 k-points) and 21 s (bands at 20 k-points) on 4 vCPUs (AMD EPYC).", "Together these used 27 vCPU-minutes."]}}